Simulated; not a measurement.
{"material": "amorphous Zr₄₀Y₂₇Hf₂₄Ti₉ oxide", "family": "amorphous high-κ oxides", "design": {"base": "Zr", "second": "Hf", "second_percent": 24, "third": "Ti", "third_percent": 9, "fourth": "Y", "fourth_percent": 27, "nitrogen": 0}, "nominal_atomic_percent": {"Hf": 8.38, "O": 65.1, "Ti": 3.14, "Y": 9.42, "Zr": 13.96}, "method": "One cell of this glass, which learned potentials quenched from the melt and DFT then relaxed. One cell's values scatter about the glass's. Springs kept the hot anions from pairing. So fast a quench leaves more disorder than a real glass has, and the composition may really crystallise or unmix. VASP then calculated the cells in r²SCAN+rVV10 at one k-point, without spin. A cell counts as relaxed if no force is over 0.15 eV/Å. A learned potential proposes how the ions follow a strain or a field, and directions in which it slides are pinned. That can leave one cell's modulus a fifth too high. The moduli are Voigt's averages, an upper bound. Neighbours are counted within 1.32 times the cation's usual distance to its three nearest anions, and their means are over the cations. The mean bond length averages each kind of bond's median. The formation energy is from the elements' crystals and molecules, whose runs had their own cutoff and k-meshes, with no correction. The electrons' responses are plain r²SCAN's. The spectrum is of independent electrons on a finer mesh, with the empty bands raised by HSE06's shift. Tauc's line is fitted where α is 30,000 to 200,000 per cm, and no gap is given where it ends well below the cells' lowest transitions. The index is at 633 nm, from ε∞ in a finite field, with that spectrum's dispersion.", "check_against_measurements": {"summary": "Against measurements on dense films and bulk glasses of oxides and oxynitrides, this method's mean error, and its root-mean-square error in a change, were: density 1% low and 5% (45 cases); Young's modulus 18% low and 21% (29 cases); index 1% high and 3% (34 cases); dielectric constant κ 3% low and 37% (76 cases); Tauc gap 13% low and 23% (31 cases, and 1 with no value). Over amorphous materials of all sorts, they were 1% high and 2% for 50 bond lengths, and 1% high and 13% for 53 coordination numbers. No formation energy or thermal conductivity was compared.", "properties": {"density": {"bar": "met", "least_change_taken_as_resolved": "12%"}, "Young's modulus": {"bar": "missed, with an error in a change of 21% (23% among films), against a bar of 11% and 64% for predicting no change", "least_change_taken_as_resolved": "26%"}, "refractive index": {"bar": "missed, with an error in a change of 4.1% among films, against a bar of 3.5% and 19% for predicting no change", "least_change_taken_as_resolved": "7%"}, "dielectric constant κ": {"bar": "missed, with an error in a change of 37% (45% among films), against a bar of 15% and 90% for predicting no change", "least_change_taken_as_resolved": "57%"}, "Tauc gap": {"bar": "missed, with an error in a change of 23%, against a bar of 9% and 39% for predicting no change", "least_change_taken_as_resolved": "26%"}, "mean bond length": {"bar": "missed, with an error in a change of 2.7% among films, against a bar of 2% and 22% for predicting no change", "least_change_taken_as_resolved": "4%"}, "mean coordination number": {"bar": "missed, with an error in a change of 13% (15% among films), against a bar of 10% and 69% for predicting no change", "least_change_taken_as_resolved": "17%"}}}, "known_limit": "In the comparison with measurements, five of nine films with much La or Zr had a calculated κ of 1.6 to 1.8 times the measured one, though two of LaLuO₃ had a third too little. So a rise in κ that comes from adding either may not be real.", "atoms_in_the_cell": {"Hf": 8, "O": 65, "Ti": 3, "Y": 10, "Zr": 14}, "density_g_per_cm3": 6.234, "youngs_modulus_gpa": 118.127, "mean_coordination": 6.571, "mean_bond_length_angstrom": 2.169, "formation_energy_ev_per_atom": -3.704, "static_dielectric_constant": 24.518, "refractive_index": 2.13, "tauc_gap_ev": 4.504, "bulk_modulus_gpa": 126.145, "shear_modulus_gpa": 43.948, "electronic_dielectric_constant": 4.387, "hse06_gap_between_levels_at_gamma_ev": 4.676, "failures": [], "structure_from_the_learned_potential": {"cubic_cell_side_angstrom": 10.863, "positions_angstrom": {"Hf": [[0.206, 1.166, 10.298], [4.79, 2.653, 1.911], [7.854, 6.52, 4.848], [0.285, 10.367, 4.855], [8.075, 10.454, 5.724], [1.744, 2.697, 7.143], [0.807, 8.8, 10.757], [4.934, 7.365, 4.578]], "O": [[0.513, 1.547, 8.345], [10.391, 2.02, 1.153], [10.069, 4.443, 8.953], [6.922, 1.295, 5.391], [7.262, 8.54, 8.94], [0.934, 8.325, 4.063], [9.774, 5.188, 5.186], [5.289, 5.38, 3.646], [2.875, 3.634, 2.4], [4.646, 9.087, 9.765], [9.728, 0.863, 5.61], [3.242, 6.803, 3.428], [1.686, 5.898, 5.229], [4.488, 9.053, 3.496], [6.037, 0.84, 9.178], [4.191, 5.648, 5.965], [6.662, 7.53, 3.531], [9.03, 1.649, 9.694], [7.686, 10.119, 3.743], [4.14, 0.546, 5.37], [3.886, 0.866, 2.479], [6.283, 9.938, 6.512], [10.324, 9.976, 9.759], [5.731, 6.818, 0.182], [2.416, 3.315, 5.354], [5.343, 4.197, 8.874], [3.367, 2.093, 8.25], [1.728, 7.585, 9.381], [8.04, 7.461, 1.23], [9.721, 9.129, 5.645], [1.675, 0.89, 5.98], [10.209, 10.451, 3.075], [3.859, 10.376, 7.763], [2.076, 4.504, 8.186], [0.791, 2.161, 3.549], [7.899, 5.17, 3.167], [7.496, 5.557, 8.536], [1.591, 2.735, 10.566], [0.39, 5.106, 0.569], [10.646, 8.183, 1.447], [7.335, 4.909, 5.977], [3.793, 8.42, 6.072], [4.458, 6.86, 8.367], [0.291, 6.532, 7.394], [2.926, 5.434, 10.461], [0.15, 4.608, 3.066], [1.719, 10.676, 10.711], [8.243, 10.405, 1.08], [4.567, 2.889, 3.998], [8.914, 7.031, 6.564], [1.266, 9.219, 6.648], [6.581, 1.811, 2.521], [2.191, 10.402, 4.027], [6.221, 7.178, 6.21], [10.651, 3.26, 6.475], [2.653, 8.332, 0.929], [9.389, 7.32, 3.706], [8.117, 5.131, 0.344], [8.945, 2.865, 3.972], [4.224, 2.212, 0.027], [8.705, 10.664, 7.708], [9.893, 7.204, 9.756], [5.787, 4.166, 1.075], [5.441, 3.465, 6.456], [8.119, 3.123, 7.65]], "Ti": [[10.509, 3.457, 4.484], [2.905, 10.122, 6.258], [5.722, 5.083, 7.127]], "Y": [[5.595, 0.081, 3.728], [6.73, 3.351, 4.508], [2.559, 6.726, 7.113], [9.704, 5.96, 1.849], [5.403, 1.329, 7.099], [10.097, 8.627, 7.862], [8.826, 1.228, 2.476], [7.821, 10.622, 9.792], [7.427, 3.608, 9.755], [3.834, 0.284, 9.884]], "Zr": [[1.009, 3.406, 1.591], [3.288, 4.825, 4.235], [9.505, 1.729, 7.546], [2.576, 8.643, 2.935], [3.901, 7.274, 10.382], [8.862, 8.976, 2.394], [7.861, 6.909, 10.054], [2.762, 1.601, 4.115], [9.19, 5.009, 7.225], [6.476, 5.861, 1.898], [0.712, 5.596, 9.509], [10.853, 6.984, 5.234], [5.44, 8.644, 7.815], [3.556, 3.685, 9.661]]}}, "structure_relaxed_by_dft": {"cubic_cell_side_angstrom": 10.837, "positions_angstrom": {"Hf": [[0.192, 1.147, 10.272], [4.786, 2.656, 1.913], [7.838, 6.512, 4.835], [0.3, 10.343, 4.86], [8.059, 10.435, 5.707], [1.735, 2.682, 7.134], [0.808, 8.749, 10.701], [4.913, 7.345, 4.542]], "O": [[0.499, 1.531, 8.323], [10.355, 2.011, 1.15], [10.02, 4.416, 8.943], [6.915, 1.305, 5.384], [7.276, 8.517, 8.892], [0.932, 8.318, 4.083], [9.738, 5.185, 5.173], [5.258, 5.377, 3.583], [2.877, 3.621, 2.378], [4.654, 9.052, 9.727], [9.71, 0.864, 5.586], [3.205, 6.799, 3.416], [1.669, 5.878, 5.223], [4.458, 9.032, 3.484], [6.026, 0.851, 9.166], [4.176, 5.647, 5.914], [6.651, 7.515, 3.506], [9.002, 1.65, 9.665], [7.68, 10.105, 3.728], [4.131, 0.567, 5.371], [3.887, 0.867, 2.476], [6.262, 9.902, 6.452], [10.277, 9.959, 9.748], [5.742, 6.798, 0.159], [2.372, 3.315, 5.338], [5.324, 4.175, 8.854], [3.357, 2.07, 8.231], [1.759, 7.542, 9.332], [8.041, 7.445, 1.221], [9.689, 9.105, 5.645], [1.67, 0.888, 5.969], [10.203, 10.415, 3.079], [3.877, 10.341, 7.74], [2.074, 4.483, 8.167], [0.779, 2.148, 3.526], [7.888, 5.159, 3.163], [7.463, 5.546, 8.519], [1.588, 2.716, 10.531], [0.391, 5.086, 0.562], [10.656, 8.172, 1.46], [7.31, 4.906, 5.964], [3.791, 8.395, 6.065], [4.475, 6.813, 8.325], [0.277, 6.498, 7.386], [2.928, 5.407, 10.453], [0.183, 4.61, 3.068], [1.71, 10.63, 10.676], [8.24, 10.401, 1.086], [4.546, 2.897, 3.997], [8.877, 7.015, 6.564], [1.263, 9.205, 6.65], [6.575, 1.828, 2.545], [2.198, 10.38, 4.021], [6.201, 7.159, 6.181], [10.614, 3.26, 6.474], [2.653, 8.297, 0.896], [9.375, 7.313, 3.705], [8.108, 5.12, 0.352], [8.933, 2.881, 3.99], [4.214, 2.177, 0.039], [8.668, 10.638, 7.69], [9.898, 7.202, 9.75], [5.79, 4.134, 1.015], [5.41, 3.48, 6.44], [8.054, 3.103, 7.622]], "Ti": [[10.506, 3.464, 4.487], [2.908, 10.094, 6.243], [5.699, 5.099, 7.122]], "Y": [[5.582, 0.077, 3.736], [6.712, 3.35, 4.498], [2.552, 6.705, 7.096], [9.7, 5.949, 1.845], [5.396, 1.359, 7.096], [10.017, 8.614, 7.849], [8.822, 1.226, 2.526], [7.797, 10.593, 9.785], [7.385, 3.583, 9.754], [3.812, 0.266, 9.863]], "Zr": [[1.004, 3.388, 1.578], [3.248, 4.823, 4.208], [9.463, 1.733, 7.532], [2.537, 8.627, 2.908], [3.89, 7.243, 10.348], [8.85, 8.958, 2.388], [7.844, 6.896, 10.027], [2.754, 1.606, 4.101], [9.15, 4.984, 7.207], [6.477, 5.838, 1.874], [0.706, 5.562, 9.471], [10.817, 6.977, 5.245], [5.426, 8.623, 7.772], [3.549, 3.655, 9.658]]}}, "run_times": ["melt and quench on the learned potential PET-MAD-S 1.6 (with VASP's single points, to correct its pressure), 6 runs (98 to 103 atoms): 7,213 to 12,728 s each on 4 vCPUs (AMD EPYC).", "r²SCAN+rVV10 relaxation in VASP, 6 runs (98 to 103 atoms): 313 to 625 s each on 16 vCPUs (AMD EPYC, Intel Xeon).", "r²SCAN response to a field in VASP, 4 runs (98 to 103 atoms): 1,391 to 2,519 s each on 16 vCPUs (AMD EPYC, Intel Xeon).", "r²SCAN+rVV10 force constants in VASP, 4 runs (98 to 103 atoms): 717 to 811 s each on 16 vCPUs (AMD EPYC).", "r²SCAN+rVV10 elastic constants in VASP, 6 runs (98 to 103 atoms): 1,125 to 1,564 s each on 16 vCPUs (AMD EPYC, Intel Xeon).", "HSE06 levels in VASP, 4 runs (98 to 103 atoms): 343 to 420 s each on 16 vCPUs (AMD EPYC).", "r²SCAN optical spectrum in VASP, 4 runs (98 to 103 atoms): 848 to 1,041 s each on 16 vCPUs (AMD EPYC, Intel Xeon)."]}